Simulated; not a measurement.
{"formula": "BiSb3S6", "space_group": "P2_1/m", "property": "infrared spectrum", "method": {"name": "r²SCAN+rVV10, from the harmonic vibrations at Γ and the Born charges, with the response to a field in r²SCAN", "program": "dft", "known_error": "In our tests of r²SCAN on 200 measured infrared and Raman lines of 41 crystals, half of the frequencies were within 1.6% and nine in ten within 7%, soft ones worst, but no intensity was compared with a measurement."}, "notes": ["By symmetry, the optical modes are 20Ag + 10Bg, seen in Raman spectra alone; and 9Au + 18Bu, seen in infrared spectra alone.", "Only a few kinds of bond are examined in naming a mode's motion, so it may also stretch others.", "The lines are at their harmonic, transverse frequencies. Stability away from Γ wasn't calculated. Intensities are areas, averaged over directions and for a mole of the formula as it's written. A relative one has the largest as 100, and is null where symmetry forbids the line. Brackets give the direction of the field that is absorbed. Only the main shares of the kinetic energy are given.", "The values leave out spin–orbit coupling.", "The remaining notes are on the crystal's structure and ground state.", "Without spin–orbit coupling, a narrow gap in r²SCAN+rVV10 of a compound of Sb, Te, Hg or Tl can be too wide as well as too narrow.", "With spin–orbit coupling a gap in r²SCAN+rVV10 is usually too narrow, so it needn't be nearer the real one than the gap without."], "values": {"infrared_active_lines": 27, "strongest_line_cm-1": 102, "its_intensity_km_per_mol": 3137, "total_intensity_km_per_mol": 8525, "highest_polar_longitudinal_frequency_cm-1": 348, "lines": [{"frequency_cm-1": 23, "symmetry": "Bg", "relative_intensity": null, "raman_active": true, "kinetic_energy": "Sb 67%, Bi 27%"}, {"frequency_cm-1": 29, "symmetry": "Bu (⊥ b)", "relative_intensity": 5, "raman_active": false, "kinetic_energy": "Bi 43%, Sb 43%"}, {"frequency_cm-1": 32, "symmetry": "Au (∥ b)", "relative_intensity": 2, "raman_active": false, "kinetic_energy": "Sb 78%"}, {"frequency_cm-1": 37, "symmetry": "Ag", "relative_intensity": null, "raman_active": true, "kinetic_energy": "Bi 51%, Sb 43%"}, {"frequency_cm-1": 47, "symmetry": "Bg", "relative_intensity": null, "raman_active": true, "kinetic_energy": "Bi 63%, Sb 31%"}, {"frequency_cm-1": 49, "symmetry": "Au (∥ b)", "relative_intensity": 7, "raman_active": false, "kinetic_energy": "Sb 52%, Bi 39%"}, {"frequency_cm-1": 51, "symmetry": "Ag", "relative_intensity": null, "raman_active": true, "kinetic_energy": "Sb 48%, Bi 38%"}, {"frequency_cm-1": 52, "symmetry": "Bg", "relative_intensity": null, "raman_active": true, "kinetic_energy": "Sb 91%"}, {"frequency_cm-1": 53, "symmetry": "Au (∥ b)", "relative_intensity": 0, "raman_active": false, "kinetic_energy": "Sb 71%, Bi 22%"}, {"frequency_cm-1": 54, "symmetry": "Bu (⊥ b)", "relative_intensity": 3, "raman_active": false, "kinetic_energy": "Sb 65%, S 28%"}, {"frequency_cm-1": 57, "symmetry": "Ag", "relative_intensity": null, "raman_active": true, "kinetic_energy": "Sb 70%, S 24%"}, {"frequency_cm-1": 59, "symmetry": "Bu (⊥ b)", "relative_intensity": 22, "raman_active": false, "kinetic_energy": "Sb 58%, S 29%"}, {"frequency_cm-1": 64, "symmetry": "Bg", "relative_intensity": null, "raman_active": true, "kinetic_energy": "Sb 86%"}, {"frequency_cm-1": 65, "symmetry": "Bu (⊥ b)", "relative_intensity": 21, "raman_active": false, "kinetic_energy": "Sb 53%, S 25%, Bi 22%"}, {"frequency_cm-1": 72, "symmetry": "Ag", "relative_intensity": null, "raman_active": true, "kinetic_energy": "Sb 76%, S 20%"}, {"frequency_cm-1": 81, "symmetry": "Bu (⊥ b)", "relative_intensity": 29, "raman_active": false, "kinetic_energy": "S 55%, Sb 23%, Bi 22%"}, {"frequency_cm-1": 82, "symmetry": "Ag", "relative_intensity": null, "raman_active": true, "kinetic_energy": "Sb 76%, S 16%"}, {"frequency_cm-1": 94, "symmetry": "Ag", "relative_intensity": null, "raman_active": true, "kinetic_energy": "Sb 62%, S 19%, Bi 19%"}, {"frequency_cm-1": 96, "symmetry": "Bu (⊥ b)", "relative_intensity": 2, "raman_active": false, "kinetic_energy": "Sb 59%, S 24%, Bi 17%"}, {"frequency_cm-1": 101, "symmetry": "Ag", "relative_intensity": null, "raman_active": true, "kinetic_energy": "Bi 59%, S 21%, Sb 20%"}, {"frequency_cm-1": 102, "symmetry": "Au (∥ b)", "relative_intensity": 100, "raman_active": false, "kinetic_energy": "S 75%, Sb 22%"}, {"frequency_cm-1": 121, "symmetry": "Bu (⊥ b)", "relative_intensity": 6, "raman_active": false, "kinetic_energy": "Sb 60%, S 38%"}, {"frequency_cm-1": 131, "symmetry": "Ag", "relative_intensity": null, "raman_active": true, "kinetic_energy": "Sb 74%, S 22%"}, {"frequency_cm-1": 144, "symmetry": "Bu (⊥ b)", "relative_intensity": 11, "raman_active": false, "kinetic_energy": "S 71%, Sb 27%"}, {"frequency_cm-1": 145, "symmetry": "Au (∥ b)", "relative_intensity": 0, "raman_active": false, "kinetic_energy": "S 88%"}, {"frequency_cm-1": 149, "symmetry": "Bg", "relative_intensity": null, "raman_active": true, "kinetic_energy": "S 91%"}, {"frequency_cm-1": 155, "symmetry": "Ag", "relative_intensity": null, "raman_active": true, "kinetic_energy": "S 91%"}, {"frequency_cm-1": 168, "symmetry": "Ag", "relative_intensity": null, "raman_active": true, "kinetic_energy": "S 74%, Sb 20%"}, {"frequency_cm-1": 171, "symmetry": "Bu (⊥ b)", "relative_intensity": 7, "raman_active": false, "kinetic_energy": "S 79%, Sb 20%"}, {"frequency_cm-1": 177, "symmetry": "Bu (⊥ b)", "relative_intensity": 7, "raman_active": false, "kinetic_energy": "S 87%"}, {"frequency_cm-1": 181, "symmetry": "Ag", "relative_intensity": null, "raman_active": true, "kinetic_energy": "S 90%"}, {"frequency_cm-1": 185, "symmetry": "Bg", "relative_intensity": null, "raman_active": true, "kinetic_energy": "S 99%"}, {"frequency_cm-1": 191, "symmetry": "Au (∥ b)", "relative_intensity": 1, "raman_active": false, "kinetic_energy": "S 99%"}, {"frequency_cm-1": 192, "symmetry": "Ag", "relative_intensity": null, "raman_active": true, "kinetic_energy": "S 96%"}, {"frequency_cm-1": 197, "symmetry": "Bu (⊥ b)", "relative_intensity": 4, "raman_active": false, "kinetic_energy": "S 93%"}, {"frequency_cm-1": 198, "symmetry": "Bg", "relative_intensity": null, "raman_active": true, "kinetic_energy": "S 99%"}, {"frequency_cm-1": 216, "symmetry": "Ag", "relative_intensity": null, "raman_active": true, "kinetic_energy": "S 97%"}, {"frequency_cm-1": 217, "symmetry": "Au (∥ b)", "relative_intensity": 1, "raman_active": false, "kinetic_energy": "S 95%"}, {"frequency_cm-1": 224, "symmetry": "Bg", "relative_intensity": null, "raman_active": true, "kinetic_energy": "S 97%"}, {"frequency_cm-1": 226, "symmetry": "Au (∥ b)", "relative_intensity": 11, "raman_active": false, "kinetic_energy": "S 95%", "motion": "stretches Sb–S"}, {"frequency_cm-1": 229, "symmetry": "Au (∥ b)", "relative_intensity": 2, "raman_active": false, "kinetic_energy": "S 93%", "motion": "stretches Sb–S"}, {"frequency_cm-1": 230, "symmetry": "Bg", "relative_intensity": null, "raman_active": true, "kinetic_energy": "S 94%", "motion": "stretches Sb–S"}, {"frequency_cm-1": 235, "symmetry": "Bg", "relative_intensity": null, "raman_active": true, "kinetic_energy": "S 94%", "motion": "stretches Sb–S"}, {"frequency_cm-1": 235, "symmetry": "Bu (⊥ b)", "relative_intensity": 11, "raman_active": false, "kinetic_energy": "S 95%", "motion": "stretches Sb–S"}, {"frequency_cm-1": 241, "symmetry": "Ag", "relative_intensity": null, "raman_active": true, "kinetic_energy": "S 99%"}, {"frequency_cm-1": 254, "symmetry": "Bu (⊥ b)", "relative_intensity": 3, "raman_active": false, "kinetic_energy": "S 86%", "motion": "stretches Sb–S"}, {"frequency_cm-1": 266, "symmetry": "Ag", "relative_intensity": null, "raman_active": true, "kinetic_energy": "S 82%, Sb 18%", "motion": "stretches Sb–S"}, {"frequency_cm-1": 271, "symmetry": "Bu (⊥ b)", "relative_intensity": 0, "raman_active": false, "kinetic_energy": "S 92%"}, {"frequency_cm-1": 280, "symmetry": "Ag", "relative_intensity": null, "raman_active": true, "kinetic_energy": "S 92%", "motion": "stretches Sb–S"}, {"frequency_cm-1": 288, "symmetry": "Bu (⊥ b)", "relative_intensity": 3, "raman_active": false, "kinetic_energy": "S 83%, Sb 16%", "motion": "stretches Sb–S"}, {"frequency_cm-1": 291, "symmetry": "Ag", "relative_intensity": null, "raman_active": true, "kinetic_energy": "S 83%, Sb 17%", "motion": "stretches Sb–S"}, {"frequency_cm-1": 297, "symmetry": "Ag", "relative_intensity": null, "raman_active": true, "kinetic_energy": "S 84%, Sb 16%", "motion": "stretches Sb–S"}, {"frequency_cm-1": 312, "symmetry": "Bu (⊥ b)", "relative_intensity": 3, "raman_active": false, "kinetic_energy": "S 83%, Sb 17%", "motion": "stretches Sb–S"}, {"frequency_cm-1": 322, "symmetry": "Ag", "relative_intensity": null, "raman_active": true, "kinetic_energy": "S 85%, Sb 15%", "motion": "stretches Sb–S"}, {"frequency_cm-1": 328, "symmetry": "Bu (⊥ b)", "relative_intensity": 8, "raman_active": false, "kinetic_energy": "S 83%, Sb 17%", "motion": "stretches Sb–S"}, {"frequency_cm-1": 345, "symmetry": "Ag", "relative_intensity": null, "raman_active": true, "kinetic_energy": "S 86%", "motion": "stretches Sb–S"}, {"frequency_cm-1": 348, "symmetry": "Bu (⊥ b)", "relative_intensity": 0, "raman_active": false, "kinetic_energy": "S 85%", "motion": "stretches Sb–S"}]}, "structure": {"cell": {"a": 11.314, "b": 3.868, "c": 11.591, "beta": 100.21}, "sites": [["Bi", "2e", 0.1803, 0.25, 0.0144], ["Sb", "2e", 0.3419, 0.25, 0.4112], ["Sb", "2e", 0.5783, 0.25, 0.1589], ["Sb", "2e", 0.9665, 0.25, 0.6916], ["S", "2e", 0.1245, 0.25, 0.4525], ["S", "2e", 0.2715, 0.25, 0.7945], ["S", "2e", 0.62, 0.25, 0.4437], ["S", "2e", 0.6159, 0.25, 0.9572], ["S", "2e", 0.7844, 0.25, 0.7751], ["S", "2e", 0.9591, 0.25, 0.1152]], "relaxed_in": "r²SCAN+rVV10", "starting_structure": "a calculated one from the Alexandria database"}, "ground_state": {"method": "r²SCAN+rVV10", "program": "dft", "energy_above_hull_meV_per_atom": 22, "magnetic_order": "none"}, "notes_on_the_results": {"notes": ["The Born charges, as means over directions and each element's atoms, are 6.26 for Bi, 4.29 for Sb and −3.19 for S. A line's dipole needn't follow from the mean Born charges, since their principal values run from 4.57 to 7.26 for Bi, from 1.44 to 6.58 for Sb and from −5.34 to −1.09 for S."]}, "run_times": {"this_property": ["r²SCAN+rVV10 finite-difference Γ-point phonons with their ground state, 2 runs (20 atoms): 4.9 min (48 k-points) and 24 min (200 k-points) on 16 vCPUs (AMD EPYC).", "r²SCAN DFPT permittivity and Born charges with their ground state (20 atoms, 48 k-points, further k-points of its own for the field's response): 96 s on 16 vCPUs (Intel Xeon 6975P-C).", "Together these used 8.1 vCPU-hours."]}}